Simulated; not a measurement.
{"formula": "NH4Y(SO4)2·H2O", "space_group": "P2_1/c", "property": "band gap under pressure", "method": {"name": "r²SCAN, from cells of slightly less and more volume with the shape and atoms relaxed, at 0 K", "program": "dft", "known_error": "In our tests of r²SCAN on nine mostly stiff crystals without moments, the gap's dE/d ln V was on average 1.0 eV from the measured one and its dE/dP 7 meV per GPa, though a soft crystal's error per GPa can be many times that."}, "notes": ["The remaining notes are on the crystal's structure and ground state.", "The gap in r²SCAN is typically 20 to 30% too narrow, by our tests."], "caution": "Some of these results are doubtful; see the notes after them.", "values": {"gap_slope_with_pressure_meV_per_GPa": null, "gap_slope_with_log_volume_eV": null, "least_direct_gap_slope_with_log_volume_eV": null, "hydrostatic_bulk_modulus_GPa": 39.3}, "structure": {"cell": {"a": 10.199, "b": 8.357, "c": 10.286, "beta": 119.42}, "sites": [["N", "4e", 0.2076, 0.1684, 0.1769], ["H", "4e", 0.1002, 0.1723, 0.1606], ["H", "4e", 0.232, 0.0578, 0.1519], ["H", "4e", 0.2829, 0.1988, 0.2863], ["H", "4e", 0.2168, 0.2521, 0.1097], ["H", "4e", 0.3117, 0.5238, 0.4689], ["H", "4e", 0.4373, 0.5584, 0.6293], ["Y", "4e", 0.2551, 0.6386, 0.0379], ["S", "4e", 0.0584, 0.6362, 0.1838], ["S", "4e", 0.494, 0.2063, 0.5985], ["O", "4e", 0.074, 0.7423, 0.5863], ["O", "4e", 0.079, 0.7119, 0.3224], ["O", "4e", 0.0948, 0.066, 0.394], ["O", "4e", 0.1744, 0.514, 0.214], ["O", "4e", 0.3335, 0.5851, 0.5578], ["O", "4e", 0.3765, 0.6233, 0.9001], ["O", "4e", 0.4017, 0.0893, 0.6266], ["O", "4e", 0.4033, 0.2093, 0.9577], ["O", "4e", 0.4476, 0.678, 0.2763]], "relaxed_in": "r²SCAN", "starting_structure": "a measured one from the Crystallography Open Database"}, "ground_state": {"method": "r²SCAN", "program": "dft", "energy_above_hull_meV_per_atom": 0, "band_gap_eV": 6.4, "magnetic_order": "none"}, "notes_on_the_results": {"notes": ["With 2% less and more volume (steps of 0.02 in ln V), and the shape and atoms relaxed, the pressure changes by +0.83 and −0.74 GPa, which is a bulk modulus of 39.3 GPa. Each 1% of volume changes a by 0.13%, b by 0.70% and c by 0.20%, and the angles too.", "The r²SCAN gap changes by +42 meV when squeezed and by −100 meV when stretched. Those make no single slope. The squeezed side alone gives a dE/d ln V of −2.10 eV and the stretched side −5.01, and neither counts as a result.", "The least direct gap changes by +47 meV when squeezed and by −105 meV when stretched. Those make no single slope. The squeezed side alone gives a dE/d ln V of −2.36 eV and the stretched side −5.23, and neither counts as a result."]}, "run_times": {"this_property": ["r²SCAN relaxation in a fixed cell, 7 runs (76 atoms, 60 k-points): from 54 s (1 step) to 2.9 min (8 steps) on 16 vCPUs, summing to 14 min.", "r²SCAN single point with band energies, 3 runs (76 atoms, 16 k-points): from 38 s (bands at 42 k-points) to 61 s (bands at 43 k-points) on 16 vCPUs (Intel Xeon), summing to 2.5 min.", "Together these used 4.4 vCPU-hours."]}}